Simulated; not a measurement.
{"formula": "Sr2MgSe3", "space_group": "Pnma", "property": "effective masses", "method": {"name": "r²SCAN+rVV10 without spin–orbit coupling or phonons, as the bare bands' conductivity masses, averaged over each edge's carriers at 300 K", "program": "The DFT code and BoltzTraP2 26.3.1", "known_error": "In our tests against HSE06 with spin–orbit coupling, r²SCAN's mean masses were 8% off for the electrons of 12 semiconductors and 13% off for the holes of nine, which were mostly too light."}, "notes": ["A carrier's mass is the harmonic mean over directions.", "The distance to the next band is the least at one k-point, among the states within 0.1 eV of the edge.", "The remaining notes are on the crystal's structure and ground state.", "The gap in r²SCAN+rVV10 is typically 20 to 30% too narrow, by our tests."], "values": {"electron_mass_mₑ": 0.46, "electron_masses_by_direction_mₑ": {"along b": 0.32, "along a": 0.5, "along c": 0.73}, "electron_density_of_states_mass_mₑ": 0.48, "effective_density_of_conduction_states_at_300_K_per_cm3": 8.3e+18, "conduction_bottom_at": "Γ", "distance_to_the_next_conduction_band_eV": 0.13, "hole_mass_mₑ": 0.93, "hole_masses_by_direction_mₑ": {"along c": 0.5, "along a": 1.3, "along b": 2.3}, "hole_density_of_states_mass_mₑ": 1.0, "effective_density_of_valence_states_at_300_K_per_cm3": 2.5e+19, "valence_top_at": "Γ", "distance_to_the_next_valence_band_eV": 0.05}, "structure": {"cell": {"a": 8.917, "b": 4.284, "c": 17.207}, "sites": [["Sr", "4c", 0.0823, 0.25, 0.2161], ["Sr", "4c", 0.2276, 0.25, 0.9564], ["Mg", "4c", 0.1161, 0.25, 0.6293], ["Se", "4c", 0.0272, 0.25, 0.404], ["Se", "4c", 0.1787, 0.25, 0.774], ["Se", "4c", 0.3768, 0.25, 0.5724]], "relaxed_in": "r²SCAN+rVV10", "starting_structure": "a calculated one from the Alexandria database"}, "ground_state": {"method": "r²SCAN+rVV10", "program": "dft", "energy_above_hull_meV_per_atom": 55, "magnetic_order": "none"}, "run_times": {"this_property": ["r²SCAN+rVV10 single point with band energies, 6 runs (24 atoms, 16 k-points): from 14 s (bands at 24 k-points) to 68 s (bands at 320 k-points) on 16 vCPUs (AMD EPYC), summing to 5.0 min.", "BoltzTraP2, band interpolation and Boltzmann transport (24 atoms, 10 bands, 393 irreducible k-points): 10 s on 4 vCPUs (AMD EPYC).", "Together these used 80 vCPU-minutes."]}}